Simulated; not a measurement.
{"material": "amorphous Si₈₃Ca₁₇ oxide", "nominal_atomic_percent": {"Ca": 6.01, "O": 64.66, "Si": 29.33}, "how_its_cells_were_made": "The learned potential PET-MAD-S 1.6 cooled 6 melts of about 99 atoms (starting temperature 3900 to 4400 K) at 85 to 97 K/ps, with its pressure corrected to DFT's, to 45% of their starting temperature, and then to 300 K in a few ps. VASP, in r²SCAN+rVV10 without spin, then relaxed each glass's atoms and volume at 0 K. Springs kept the hot anions from pairing. So fast a quench leaves more disorder than a real glass has, and the composition may really crystallise or unmix.", "cells": 6, "density": {"method": "The volume that VASP's r²SCAN+rVV10 gave after the learned potential's quench.", "known_error": "It was 4% from the measured density (root mean square) in 45 oxide glasses and dense films.", "g_per_cm3": 2.41}, "thermal_conductivity": {"method": "Calculated by the harmonic theory of Allen and Feldman, in r²SCAN+rVV10 without spin, by our plane-wave PAW DFT code. That relaxed each cell's atoms again at its volume, to 0.003 eV/Å, and found its force constants by perturbation theory, at 500 eV and Γ. They were interpolated to 4×4×4 wavevectors, with the long-ranged forces of the Born charges. A mode's diffusivity sums its couplings to the others by the heat flux, and we gave that sum's delta function a Gaussian's standard deviation of 1.4 to 1.5 meV, which is four spacings of the lower half of the modes. The modes have Bose–Einstein statistics, and the structure is frozen at every temperature. Anharmonicity, the long free paths of sound waves, any electrons' heat and a film's interfaces are left out.", "known_error": "It usually reads low, and it failed its check on films. For about 55 bulk oxide glasses at room temperature, it gave a median 0.8 of the measured value, and 0.65 to 1.1 for eight in ten. About a quarter of those were measured as diffusivities, which we multiplied by our own heat capacities. For 19 oxide and nitride films the median was 0.8 too, but that range was 0.5 to 1.6, and it predicted the changes between one laboratory's films no better than assuming none. In–Zn and In–Ga–Zn oxides read 0.45 to 0.75, and no oxide of Hf or Zr could be checked. Other temperatures are nearly unchecked, and the cold values can be much lower still, as Si₃N₄'s was at 100 K.", "numerical_tests": "In tests on three to fourteen oxide cells each, other k-points, a higher cutoff or HSE06 moved the value at 300 K by under 2%. Twice the atoms moved Al₂O₃'s by 2%, and SiO₂'s by −1 ± 8%. VASP's force constants, with our own sum, agreed within 3% in two cells.", "at_300_k_w_per_m_k": 0.873, "its_standard_error_over_the_cells": 0.007, "by_cell_at_300_k_w_per_m_k": {"1": 0.876, "2": 0.867, "3": 0.848, "4": 0.886, "5": 0.865, "6": 0.896}, "thermal_diffusivity_at_300_k_mm2_per_s": 0.495, "by_temperature_w_per_m_k": {"100 K": 0.449, "150 K": 0.616, "200 K": 0.73, "250 K": 0.812, "300 K": 0.873, "400 K": 0.957, "500 K": 1.01, "600 K": 1.04}}, "minimum_thermal_conductivity": {"method": "Cahill and Pohl's formula, for comparison, with the speeds of sound from Voigt's averages of VASP's r²SCAN+rVV10 elastic constants. For those a learned potential proposed how the ions follow a strain.", "known_error": "For about 75 oxides and nitrides, the value at 300 K was a median 1.0 times the measured one, and 0.7 to 1.6 for eight in ten. Such cells' Young's moduli average about a fifth under the measured ones, so the speeds are probably a tenth low.", "longitudinal_and_transverse_speeds_km_per_s": [5.52, 3.28], "at_300_k_w_per_m_k": 1.0, "at_high_temperature_w_per_m_k": 1.1}, "thermodynamics": {"method": "Our harmonic sums over the same r²SCAN+rVV10 modes of our DFT code, at constant volume.", "known_error": "They weren't checked against measurements. They leave out anharmonicity, expansion, the glass transition and the configurational entropy.", "heat_capacity_j_per_g_k": {"100 K": 0.275, "150 K": 0.425, "200 K": 0.547, "250 K": 0.649, "300 K": 0.733, "400 K": 0.86, "500 K": 0.947, "600 K": 1.01}, "vibrational_entropy_at_300_k_j_per_k_and_mole_of_atoms": 15.2, "zero_point_energy_mev_per_atom": 98.7}, "vibrations": {"method": "Our sums over the same harmonic r²SCAN+rVV10 modes and Allen–Feldman diffusivities of our DFT code, with the cells pooled. A participation ratio is 1 where all atoms share a mode's energy equally.", "known_error": "They weren't checked against measurements. In four cells of various glasses, VASP's wavenumbers agreed within about 5 cm⁻¹ (root mean square). So small a cell describes the lowest band poorly, and overstates a localised mode's participation ratio.", "columns": ["per cent of the modes", "their mean diffusivity in mm²/s", "per cent of the conductivity at 300 K", "their mean participation ratio at Γ", "per cent of the infrared intensity at Γ, by the Born charges of every cell"], "by_wavenumber_per_cm": {"0 to 100": [6.6, 0.887, 19.0, 0.42, 0.3], "100 to 200": [13.1, 0.704, 28.9, 0.42, 1.2], "200 to 300": [12.7, 0.547, 20.2, 0.45, 2.4], "300 to 400": [12.9, 0.405, 13.7, 0.47, 4.6], "400 to 500": [12.5, 0.324, 9.1, 0.44, 12.4], "500 to 600": [5.4, 0.247, 2.6, 0.39, 2.8], "600 to 700": [4.7, 0.284, 2.1, 0.35, 2.7], "700 to 800": [6.0, 0.258, 1.9, 0.28, 4.3], "800 to 900": [4.9, 0.134, 0.7, 0.19, 4.9], "900 to 1000": [4.3, 0.085, 0.2, 0.1, 16.6], "1000 to 1100": [8.5, 0.178, 0.8, 0.2, 32.7], "1100 to 1200": [6.7, 0.266, 0.7, 0.2, 12.8], "1200 to 1300": [1.6, 0.228, 0.1, 0.08, 2.3]}}, "dielectric_response": {"method": "Perturbation theory in r²SCAN+rVV10 by our DFT code, on a shifted 2×2×2 mesh, with the ions' part from the harmonic modes at Γ. One soft mode can dominate that part in a cell, so these are medians over every cell.", "known_error": "These weren't themselves checked against measurements. In 356 oxide cells both constants were a median 2% above those of a method in VASP, whose static constant erred by about 25% against measured oxides. That one was 1.6 to 1.8 times too high for five of nine films with much La or Zr, and only 0.4 to 0.6 of the four highest measured constants, those of Nb₂O₅, SrTa₂O₆, LaLuO₃ and a bismuth borate.", "electronic_dielectric_constant": 2.32, "static_dielectric_constant": 5.35, "mean_born_charges_e": {"Ca": 2.32, "O": -1.65, "Si": 3.17}}, "run_times": ["r²SCAN+rVV10 relaxation, perturbation theory with a field and Allen–Feldman sums in our DFT code, 6 runs (99 atoms): 361 to 455 s each on 16 vCPUs (AMD EPYC)."]}